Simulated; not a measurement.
{"formula": "Sc3InS6", "space_group": "R3", "property": "surface energy and band edges", "of": {"face": "(0 0 0 1)", "terminations": ["Sc, with 3 S at 1.20 Å, Sc at 2.42 Å and In at 3.04 Å beneath it as cut", "Sc, with 3 S at 1.31 Å beneath it as cut"]}, "method": {"name": "r²SCAN on a slab", "program": "dft"}, "notes": ["The cut breaks 16.4 Sc–S (2.59 to 2.63 Å) bonds per nm², for the two new faces together.", "The slab's two sides differ, so its energy and stress are their means, and any pair of numbers is in the order of the terminations.", "The slab is bare and stoichiometric. A learned potential (PET-OMat) chose its cut.", "The remaining notes are on the crystal's structure and ground state.", "The gap in r²SCAN is typically 20 to 30% too narrow, by our tests."], "caution": "Some of these results are doubtful; see the notes after them.", "structure": {"cell": {"a": 6.495, "c": 17.626}, "sites": [["Sc", "3a", 0, 0, 0], ["Sc", "3a", 0, 0, 0.1958], ["Sc", "3a", 0, 0, 0.5049], ["In", "3a", 0, 0, 0.7017], ["S", "9b", 0.0015, 0.69, 0.5972], ["S", "9b", 0.0107, 0.3102, 0.0975]], "relaxed_in": "r²SCAN", "starting_structure": "a calculated one from the Alexandria database", "slab": {"atoms": 40, "thickness_A": 23.5, "surface_cell": {"a": 6.5, "b": 6.5, "gamma": 120.0}}}, "values": {"mean_surface_energy_J_per_m2": null, "ionisation_energy_eV": null, "electron_affinity_eV": null}, "ground_state": {"method": "r²SCAN", "program": "dft", "energy_above_hull_meV_per_atom": 45, "magnetic_order": "none"}, "notes_on_the_results": {"notes": ["As cut, the slab has an electric field inside, from a polar cut or from charge that passes between its sides, and it wasn't relaxed. Another termination of this face needn't have one. Such a field tilts a slab's levels, and makes its energy depend on its thickness. So its figures are unreliable, and none is given as a value."], "on_the_method": {"known_error": "None applies, since it gives no value."}}, "run_times": {"this_property": ["The learned potential PET-OMat, first guess at the structure, which DFT may not use (10 atoms): 7 s on 4 vCPUs (Intel Xeon).", "The learned potential PET-OMat, screening and relaxations of candidate slabs (at most 128 atoms, 14 faces): 5.1 min on 16 vCPUs (AMD EPYC).", "r²SCAN single point, 5 runs: from 11 s (40 atoms, 16 k-points, cell with vacuum) to 74 s (40 atoms, 81 k-points, cell with vacuum) on 16 vCPUs, summing to 3.4 min.", "r²SCAN single point (10 atoms, 80 k-points): 12 s on 4 vCPUs (Intel Xeon Gold 6455B).", "r²SCAN single point with band energies (10 atoms, 50 k-points, bands at 1 k-point): 8 s on 4 vCPUs (Intel Xeon).", "HSE06 single point with band energies (10 atoms, 50 k-points, bands at 2 k-points): 38 s on 16 vCPUs (Intel Xeon).", "Together these used 2.5 vCPU-hours.", "These runs were for 2 cuts of its faces together."]}}